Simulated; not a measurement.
{"formula": "CaMgGeO4", "space_group": "Pnma", "property": "vacancy", "of": {"defect": "Ca vacancy", "ends_as": "Mg on Ca's site beside a vacancy of Mg", "charge": 0}, "method": {"name": "r²SCAN supercell, relaxed in a fixed cell", "program": "dft", "known_error": "In 25 pure metals the vacancy's energy was 0.3 eV from the measured one on average and up to 1.1 eV off, and five vacancies other than O's in compounds with a gap were 0.2 to 1.1 eV too low; no alloy or metallic compound was checked, and of magnetic compounds only two oxides, whose O vacancies were 0.3 and 0.9 eV too high."}, "notes": ["Those differ slightly, which adds to the error of any difference between the runs, and can by itself fail a check.", "It is in a supercell of 112 atoms that repeats every 11.9 Å.", "In the compound the chemical potential of Ca is at most its element's, and wherever it is lower, the vacancy costs less by as much.", "Only the neutral defect was calculated, though in a crystal with a gap a charged one may cost less.", "The remaining notes are on the crystal's structure and ground state.", "The gap in r²SCAN is typically 20 to 30% too narrow, by our tests."], "caution": "Some of these results are doubtful; see the notes after them.", "structure": {"cell": {"a": 11.241, "b": 6.379, "c": 4.993}, "sites": [["Ca", "4c", 0.2255, 0.25, 0.488], ["Mg", "4a", 0, 0, 0], ["Ge", "4c", 0.42, 0.25, 0.9214], ["O", "4c", 0.0577, 0.25, 0.7559], ["O", "4c", 0.4209, 0.25, 0.2693], ["O", "8d", 0.1474, 0.5319, 0.2645]], "relaxed_in": "r²SCAN", "starting_structure": "a calculated one from the Materials Project"}, "values": {"formation_energy_with_its_atom_put_in_its_element_eV": 11.13, "the_same_with_no_atom_moved_eV": 12.07, "element_as": "fcc Ca (space group Fm-3m)", "change_of_net_moment_muB": null}, "ground_state": {"method": "r²SCAN", "program": "dft", "energy_above_hull_meV_per_atom": 0, "magnetic_order": "none"}, "notes_on_the_results": {"notes": ["Relaxing moves the nearest atoms: 6 O by 0.05 to 0.30 Å inwards. One Mg atom moves into the empty site and leaves its own, so the defect is an antisite beside a vacancy of Mg. The distances that shorten by 0.4 Å or more, to under 3.6 Å, are 1 Mg–O from 4.14 to 2.12 Å, 2 Mg–O from 5.36 to 2.16 Å, 1 Mg–O from 3.66 to 2.44 Å, 1 Ge–Mg from 6.72 to 3.35 Å, 1 Ge–Mg from 5.00 to 3.48 Å, 1 Ge–Mg from 6.73 to 3.52 Å and 2 more, which may include new bonds.", "Some of its spins oppose each other, with up to 0.6 μB on one atom. A state with another net moment lies within 0.01 eV of this one, so its moment is unsure. The crystal's gap in r²SCAN is 4.45 eV, and the vacancy leaves 2.0 empty states in it, about 0.5 eV above the valence band. Its filled levels lie up to about 0.2 eV above the valence band.", "Many real oxides, nitrides and halides trap a hole on one or two anions beside a cation's vacancy, and a functional without exact exchange tends to spread it. So such a vacancy's empty levels may lie much deeper in the gap, and nothing here shows that it is a shallow acceptor.", "A learned potential (PET-OMat) gave DFT its first guess, and found no other low minimum by pushing the atoms around this vacancy. Four further starting structures for DFT had a new bond between two of the vacancy's anions. Those gave no clearly lower form. The potential also relaxed nearby atoms of other elements into the empty site. Only its lowest result was a further starting structure for DFT, with one Mg moved in from 3.5 Å away. That led to the lowest form. No run began with a new bond between the anions around the site that the Mg left, which might lower the form with the moved Mg. A form with the site still empty could persist behind a barrier, which wasn't calculated. Such a search can miss a still lower form. Also relaxed: the same site from a starting structure with bonded anions, 0.35 eV higher (its largest move is O's 0.95 Å, its shortest new contact is O–O at 1.48 Å and its highest filled level lies about 0.6 eV above the valence band); the same site from its first guess, 0.59 eV higher (its largest move is O's 0.23 Å and its highest filled level lies about 0.3 eV above the valence band); the same site from a starting structure with bonded anions, 1.22 eV higher (its largest move is O's 1.32 Å, its shortest new contact is O–O at 1.51 Å and its highest filled level lies about 0.7 eV above the valence band). Part of that comparison is only on the relaxation's coarser k-points."]}, "run_times": {"this_property": ["The learned potential PET-OMat, relaxations of a supercell with a vacancy (111 atoms, 1 defect position): 61 s on 16 vCPUs (Intel Xeon).", "r²SCAN relaxation in a fixed cell, 10 runs (4 k-points): from 43 s (112 atoms, 5 steps) to 2.7 min (111 atoms, spin-polarised, 10 steps) on 16 vCPUs, summing to 15 min.", "r²SCAN relaxation in a fixed cell (111 atoms, 4 k-points, 5 steps): 6.6 min on 4 vCPUs (Intel Xeon).", "r²SCAN single point, 18 runs (111 atoms): from 31 s (4 k-points) to 2.5 min (16 k-points, spin-polarised) on 16 vCPUs, summing to 24 min.", "r²SCAN single point, 10 runs: from 7 s (28 atoms, 16 k-points) to 9.2 min (111 atoms, 4 k-points, spin-polarised) on 4 vCPUs, summing to 47 min.", "r²SCAN single point, 2 runs (111 atoms, 4 k-points, spin-polarised): 5.0 to 30 min each on 16 vCPUs (AMD EPYC).", "Together these used 23 vCPU-hours.", "Its runs, timed or not, include those on the perfect crystal, but not any shared ones behind its element's energy.", "Besides those, the learned potential PET-OMat, relaxations with an atom of another element moved into the empty site: 15 min on 16 vCPUs (Intel Xeon), for 64 vacancies at once."]}}